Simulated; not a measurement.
{"formula": "K2MgTe2", "space_group": "Ibam", "property": "band gap", "method": {"name": "HSE06, without phonons or spin–orbit coupling, but for the values that name the coupling", "program": "dft", "known_error": "In our tests on 150 semiconductors to which it gave 1 to 4 eV, HSE06 missed the measured gap by 0.3 eV on average, and was up to about 1 eV too narrow in ionic ones."}, "notes": ["HSE06's band edges were sought on its k-mesh, at points where the ground state's bands lie at or near their edges, and where its own levels pointed to a narrower gap. So a place that symmetry doesn't fix is usually taken from those bands, and is only rough.", "The change that spin–orbit coupling makes to the gap is from HSE06 made self-consistent with it.", "In our tests on 16 gaps under 4 eV, HSE06 with the coupling was 0.2 eV narrower than measured on average, and it can be 1 eV narrower in an ionic crystal.", "Coordinates of k are in the reciprocal axes of the conventional cell."], "values": {"band_gap_eV": 3.26, "gap_type": "indirect", "valence_top_at": "near k = (0.24, 1, 0)", "conduction_bottom_at": "Γ", "least_direct_gap_eV": 3.41, "least_direct_gap_at": "Γ", "band_gap_with_spin_orbit_eV": 3.16, "gap_type_with_spin_orbit": "direct, or nearly so", "least_direct_gap_with_spin_orbit_eV": 3.16}, "structure": {"cell": {"a": 7.507, "b": 14.108, "c": 6.974}, "sites": [["K", "8j", 0.1703, 0.3563, 0], ["Mg", "4a", 0, 0, 0.25], ["Te", "8j", 0.2052, 0.1099, 0]], "relaxed_in": "r²SCAN+rVV10", "starting_structure": "a calculated one, made by putting other elements into a structure from the Materials Project or the Crystallography Open Database and relaxing it with the learned potential PET-OMat"}, "ground_state": {"method": "r²SCAN+rVV10", "program": "dft", "energy_above_hull_meV_per_atom": 0, "band_gap_eV": 2.96, "band_gap_with_spin_orbit_eV": 2.91, "magnetic_order": "none"}, "run_times": {"this_property": ["HSE06 single point with band energies, 2 runs (10 atoms): 9 s (16 k-points, bands at 1 k-point) and 30 s (32 k-points, bands at 7 k-points) on 16 vCPUs (AMD EPYC).", "HSE06+SOC single point with band energies (10 atoms, 16 k-points, bands at 1 k-point): 66 s on 16 vCPUs (AMD EPYC).", "Together these used 28 vCPU-minutes."]}}